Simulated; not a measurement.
{"formula": "CuTi2Se4", "space_group": "C2/m", "property": "magnetic ordering temperature, exchange couplings and magnons", "method": {"name": "r²SCAN linear response, with a classical Monte Carlo", "program": "The DFT code and UppASD 6.0.2"}, "notes": ["The spins are turned slightly, with all the electrons free to relax, and the energy is mapped on E = −Σ J e·e over pairs of unit vectors, so a positive J favours parallel spins.", "The Curie–Weiss temperature is much rougher than an ordering temperature, and can have the wrong sign where couplings compete.", "A coupling's neighbours are the number of such pairs that an atom of its first site has, on average.", "The remaining notes are on the crystal's structure and ground state.", "Without a U, r²SCAN can turn an insulating sulfide or selenide with moments into a metal, as r²SCAN did GaV₄S₈ in our tests, though most such metals had no gap in HSE06 either."], "caution": "Some of these results are doubtful; see the notes after them.", "structure": {"cell": {"a": 13.662, "b": 3.611, "c": 6.237, "beta": 116.99}, "sites": [["Cu", "2a", 0, 0, 0], ["Ti", "4i", 0.2499, 0, 0.2374], ["Se", "4i", 0.1227, 0, 0.7858], ["Se", "4i", 0.3736, 0, 0.704]], "relaxed_in": "r²SCAN", "starting_structure": "a calculated one from the Alexandria database"}, "values": {"neel_temperature_K": 96, "mean_field_temperature_K": 165, "curie_weiss_temperature_K": 160, "model_keeps_the_order": true, "magnon_bandwidth_meV": 315, "mean_spins_with_what_they_induce_μB": {"Ti": 0.44}, "chief_couplings": [{"pair": "Ti–Ti", "distance_Å": 3.47, "neighbours": 2, "spins": "parallel", "J_meV": 11.1}, {"pair": "Ti–Ti", "distance_Å": 3.61, "neighbours": 2, "spins": "parallel", "J_meV": 3.8}, {"pair": "Ti–Ti", "distance_Å": 3.74, "neighbours": 2, "spins": "parallel", "J_meV": 4.4}, {"pair": "Ti–Ti", "distance_Å": 6.17, "neighbours": 2, "spins": "parallel", "J_meV": -1.8}, {"pair": "Ti–Ti", "distance_Å": 6.24, "neighbours": 2, "spins": "parallel", "J_meV": -1.6}, {"pair": "Ti–Ti", "distance_Å": 7.21, "neighbours": 4, "spins": "parallel", "J_meV": 2.8}, {"pair": "Ti–Ti", "distance_Å": 9.55, "neighbours": 4, "spins": "parallel", "J_meV": -0.7}, {"pair": "Ti–Ti", "distance_Å": 9.55, "neighbours": 2, "spins": "opposed", "J_meV": 0.0}, {"pair": "Ti–Ti", "distance_Å": 10.68, "neighbours": 2, "spins": "parallel", "J_meV": 2.2}]}, "ground_state": {"method": "r²SCAN", "program": "dft", "energy_above_hull_meV_per_atom": 41, "magnetic_order": "antiferromagnetic", "kind_of_order_is_decided_in_this_method": false}, "notes_on_the_results": {"notes": ["In this calculation it is a metal.", "All of one atom's couplings add up to: Ti +42.6 meV. In such a sum each counts as positive where it favours this order. The model fades them out between 12 and 24 Å, and each sum is of the faded ones, though the chief couplings are given whole. In the model, parallel spins lie 0.61 meV per spin above this order, with the structure held.", "In the model this order is stable against every small turn, so no spiral, canting or other order lies lower.", "Moments this small change their size as they turn, which the model leaves out, so the temperatures may be wrong by a factor of two or more. Couplings that oppose this order cancel 36% of those that favour it. The Monte Carlo's figure is sensitive to errors in that share.", "The magnons are from linear spin-wave theory without anisotropy, and long waves travel at 8.4 km/s in the fastest direction. The long waves' speed in the slowest direction couldn't be settled. But the long waves depend too much on distant couplings for that to be given as a value. The higher magnons would be broadened by the electrons' spin flips. The model holds these small moments at a fixed size, so its magnons may be far off.", "The response is on a k-mesh of 320 points, with a smearing of 0.1 eV.", "A metal's distant couplings converge slowly. In our test on 142 metals of up to 16 atoms, by the force theorem, a k-mesh 1.5 times as fine, with the couplings faded out by 36 Å, changed the mean-field temperature by a median 1%. It changed those stiffnesses and magnon speeds that we would give as values by a median 3%, and one in ten by over 14%, and it reversed the order's stability against small turns in 9 of the metals.", "With all its spins parallel, the crystal lies 1.3 meV per spin above this order in r²SCAN, which is far more than in the model. The long magnons' speed rests on that energy, so the model's is doubtful.", "The remaining notes are on the crystal's structure and ground state.", "Another structure of this formula, one built by analogy with a form of CuTi₂S₄, in space group Fd-3m, lies 37 meV per atom below the crystal.", "The magnetic order is undecided, since the lowest states are too close to rank with confidence. DFT often gives a metal weak moments that the real one lacks, so this one's may not be real."]}, "run_times": {"this_property": ["r²SCAN single point (14 atoms, 60 k-points, spin-polarised, light settings): 25 s on 4 vCPUs (AMD EPYC).", "r²SCAN single point with exchange couplings (14 atoms, 320 k-points, spin-polarised): 12 min on 16 vCPUs (Intel Xeon).", "UppASD, classical Heisenberg Monte Carlo temperature scan with the model's ground state and spin waves (4 spins and 1,656 couplings per cell, supercells of some thousands of spins): 7.3 min on 2 vCPUs (AMD EPYC).", "Together these used 3.4 vCPU-hours."]}}